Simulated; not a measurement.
{"formula": "KTlGeO4", "space_group": "P2_1/m", "property": "relaxed structure and formation energy", "method": {"name": "r²SCAN", "program": "our DFT code", "known_error": "On oxides and halides in our tests, it missed measured formation enthalpies by 0.07 eV per atom and volumes by 1% on average. Its competing phases and elements may have used any of our builds. Put on one zero, their energies agreed within 0.13 meV per atom in nine of ten, but about one magnetic run in fifty ended in another state."}, "notes": ["A learned potential took the relaxation's first steps, and DFT finished it. No distortion of lower symmetry was looked for, except any that an order of spins or orbitals brings, so the crystal may be unstable against one.", "The values with spin–orbit coupling rest on a further run, with no atom moved. All the others leave it out. In our tests on six compounds, our DFT code and VASP differed by 0.01 eV per atom on average in the coupling's effect on the formation energy.", "The hull is built from a list of measured and predicted phases of these elements, in the same method. Most of those were relaxed by a learned potential and then loosely by DFT, which in a few left the potential's cell as it was.", "Without spin–orbit coupling, which lowers free atoms of Tl, Pb, Bi and Po, the cohesive energy is too high.", "A label such as O1 counts that element's sites, in the structure's order.", "The formation energy is relative to bcc K, hcp Tl, diamond Ge and O₂ molecules.", "Our list of phases has no other structure of this formula, so none was compared.", "The gap in r²SCAN is typically 20 to 30% too narrow, by our tests."], "structure": {"cell": {"a": 5.683, "b": 5.819, "c": 7.245, "beta": 107.6}, "sites": [["K", "2e", 0.1998, 0.25, 0.4363], ["Tl", "2e", 0.2974, 0.25, 0.9552], ["Ge", "2e", 0.7596, 0.25, 0.8377], ["O", "2e", 0.9457, 0.25, 0.6855], ["O", "2e", 0.9725, 0.25, 0.0695], ["O", "4f", 0.4598, 0.5228, 0.1887]], "relaxed_in": "r²SCAN", "before_relaxation": {"source": "a calculated one from the Alexandria database", "space_group": "P2_1/m", "cell": {"a": 5.779, "b": 5.943, "c": 7.373, "beta": 107.23}, "sites": [["K", "2e", 0.1937, 0.25, 0.4337], ["Tl", "2e", 0.3005, 0.25, 0.9545], ["Ge", "2e", 0.7644, 0.25, 0.8392], ["O", "2e", 0.9483, 0.25, 0.6863], ["O", "2e", 0.9766, 0.25, 0.0689], ["O", "4f", 0.4548, 0.5249, 0.1865]]}}, "values": {"formation_energy_eV_per_atom": -1.455, "energy_above_hull_meV_per_atom": 66, "cohesive_energy_eV_per_atom": 4.05, "band_gap_eV": 1.63, "gap_is_direct": true, "least_direct_gap_eV": 1.63, "density_g_per_cm3": 5.53, "volume_Å3_per_atom": 16.31, "magnetic_order": "none", "formation_energy_with_spin_orbit_eV_per_atom": -1.44, "band_gap_with_spin_orbit_eV": 1.64, "least_direct_gap_with_spin_orbit_eV": 1.64, "dimensions_of_bonding": 3, "is_polar": false, "nearest_neighbours_Å": {"Ge–O": 1.74, "Tl–O": 2.24, "K–O": 2.58}, "neighbours": {"K": "8 O (2 at 2.58 to 2.63 and 6 at 3.08 to 3.11 Å, the nearest two 120° apart)", "Tl": "6 O at 2.24 to 2.37 Å [distorted TlO₆ trigonal prism]", "Ge": "4 O (1 at 1.74, 1 at 1.75 and 2 at 1.79 Å) [GeO₄ tetrahedron, angles 95 to 118°]", "O1": "1 Ge at 1.74 Å, 1 Tl at 2.33 Å (Ge–O–Tl 90°) and 3 K (1 at 2.63 and 2 at 3.08 Å)", "O2": "1 Ge at 1.75 Å, 1 Tl at 2.24 Å (Ge–O–Tl 93°) and 1 K at 2.58 Å", "O3": "1 Ge at 1.79 Å, 2 Tl at 2.30 and 2.37 Å and 2 K at 3.09 and 3.11 Å"}, "shortest_distances_of_other_pairs_Å": {"Tl–Ge": 2.91, "K–Ge": 3.57, "K–Tl": 3.63, "Tl–Tl": 3.65, "K–K": 3.97}, "lowest_mixture_of_other_formulas": [{"formula": "Tl2O3", "space_group": "Ia-3", "share_of_atoms": 0.357, "formation_energy_eV_per_atom": -0.783, "structure_is_from": "the Materials Project"}, {"formula": "K2Ge4O9", "space_group": "P-3c1", "share_of_atoms": 0.357, "formation_energy_eV_per_atom": -1.929}, {"formula": "K2GeO3", "space_group": "Cmce", "share_of_atoms": 0.286, "formation_energy_eV_per_atom": -1.932, "structure_is_by_analogy": true}], "energy_above_that_mixture_meV_per_atom": 66}, "notes_on_the_results": {"notes": ["Through its 6 O, Tl shares edges with 2 Tl and 2 Ge, and corners with 2 Ge. Through its 4 O, Ge shares edges with 2 Tl, and corners with 2 Tl. That count leaves out K.", "No moments survive from a start with parallel spins.", "The band gap is direct, at Γ."]}, "run_times": {"relaxation_and_ground_state": ["The learned potential PET-MAD, first guess at the structure, which DFT may not use (14 atoms): 17 s on 4 vCPUs (Intel Xeon).", "Our DFT code, r²SCAN single point, 3 runs (14 atoms): from 11 s (24 k-points) to 42 s (160 k-points) on 4 vCPUs (Intel Xeon), summing to 82 s.", "Our DFT code, r²SCAN relaxation (14 atoms, 40 k-points, 6 steps): 35 s on 4 vCPUs (Intel Xeon).", "Our DFT code, r²SCAN single point with band energies (14 atoms, 40 k-points, bands at 102 k-points): 11 s on 16 vCPUs (Intel Xeon).", "Our DFT code, r²SCAN single point with band energies (14 atoms, 40 k-points, bands at 5 k-points): 17 s on 4 vCPUs (Intel Xeon).", "Our DFT code, r²SCAN+SOC single point with band energies (14 atoms, 24 k-points, bands at 12 k-points): 5 s on 16 vCPUs (AMD EPYC).", "Together these used 14 vCPU-minutes."]}}